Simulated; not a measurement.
{"formula": "BaAu2SbSe4", "space_group": "I222", "property": "electric field gradients and quadrupole couplings", "method": {"name": "r²SCAN+rVV10", "program": "dft", "known_error": "These runs use the DFT code's usual PAW data, as the ground state did."}, "notes": ["The gradients are for atoms at rest. Vzz is the tensor's principal value of largest size. A coupling is the size of eQVzz/h, for the isotope's tabulated quadrupole moment Q (Stone, IAEA, INDC(NDS)-0833, 2021).", "Spin–orbit coupling is left out, which can move the gradients at and beside Au and Sb. In our tests it moved some heavy elements' by next to nothing, and Bi's in Bi₂Se₃ by over half.", "The gradients are those of the magnetic state, whose order, uneven filling of the orbitals or slight distortion can give a site a gradient or an asymmetry that the structure's symmetry forbids. Where it makes a site's atoms differ, the largest is given. An NQR line leaves out the hyperfine field of that order, which would split it."], "caution": "Some of these results are doubtful; see the notes after them.", "structure": {"cell": {"a": 6.837, "b": 8.07, "c": 8.426}, "sites": [["Ba", "2a", 0, 0, 0], ["Au", "4j", 0, 0.5, 0.1752], ["Sb", "2c", 0, 0, 0.5], ["Se", "8k", 0.2205, 0.189, 0.3133]], "relaxed_in": "r²SCAN+rVV10", "starting_structure": "a calculated one from the Alexandria database"}, "values": {"sites": {"Ba": {"Vzz_1e21_V_per_m2": -4.45, "asymmetry": 0.95, "isotope": "137Ba", "quadrupole_coupling_size_MHz": 25.4, "highest_NQR_line_MHz": 14.5}, "Au": {"Vzz_1e21_V_per_m2": -39.2, "asymmetry": 0.12, "Vzz_axis": "towards a neighbouring Se", "isotope": "197Au", "quadrupole_coupling_size_MHz": 518, "highest_NQR_line_MHz": 260}, "Sb": {"Vzz_1e21_V_per_m2": 1.91, "asymmetry": 0.62, "isotope": "121Sb", "quadrupole_coupling_size_MHz": 25.0, "highest_NQR_line_MHz": 7.05}, "Se": {"Vzz_1e21_V_per_m2": -28.0, "asymmetry": 0.73}}}, "ground_state": {"method": "r²SCAN+rVV10", "program": "dft", "energy_above_hull_meV_per_atom": 120, "magnetic_order": "ferromagnetic", "kind_of_order_is_decided_in_this_method": false}, "notes_on_the_results": {"notes": ["Among the atoms of Au, Vzz lies along 2 different directions.", "By Löwdin's projections in the DFT code, Au's d orbitals hold 9.71 electrons, and dxy + dx²−y² − (dxz + dyz)/2 − dz² is +0.19, with z along the axis of Vzz. These counts move charge from anions to cations, so they compare only between sites with like neighbours, and to about 0.03 electron. A positive imbalance makes Vzz more positive, but uneven p orbitals, which aren't counted, often outweigh it.", "The gradient at Au is less sure than the known error says. Those of linear gold(I) were 11 to 38% too small, and those of square-planar gold(III) up to 1.9 mm/s off, most of all where the measured one is near zero.", "At Ba, Sb and Se, a coarser mesh of k-points may change the gradient by up to a quarter, or by 0.04 × 10²¹ V/m² where it is small.", "Where the asymmetry is near 1, Vzz's sign and axis say little.", "The remaining notes are on the crystal's structure and ground state.", "The magnetic order is undecided, since no order with opposed spins was tried. DFT often gives a metal weak moments that the real one lacks, so this one's may not be real.", "Spin–orbit coupling takes the ground state's density of states at the Fermi level from 0.32 to 0.66 per eV per atom. So large a change may come from a sharp peak, and is then unreliable."]}, "run_times": {"this_property": ["r²SCAN+rVV10 single point with electric field gradients (8 atoms, 12×12×12 k-mesh, spin-polarised): 2.2 min on 16 vCPUs (Intel Xeon).", "r²SCAN+rVV10 single point with electric field gradients on a coarser k-mesh as a check (8 atoms, 768 k-points, spin-polarised): 75 s on 16 vCPUs (Intel Xeon).", "r²SCAN+rVV10 single point (8 atoms, 360 k-points, spin-polarised): 46 s on 16 vCPUs (AMD EPYC).", "Together these used 68 vCPU-minutes."]}}